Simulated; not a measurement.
{"formula": "Y4Bi2PSe", "space_group": "P2/m", "property": "orbital make-up of the electronic states", "method": {"name": "r²SCAN+rVV10, with Löwdin's projections of the states", "program": "our DFT code", "known_error": "In our tests on 61 crystals, our DFT code and VASP agreed within 0.05 eV on a centre and 1 point on a share nine times in ten, but another choice of orbitals often changes a share by 10 to 60% of itself, and typically moves a centre by 0.1 eV, or by 0.3 for an early metal's d and 0.7 for a metal's p."}, "notes": ["Our DFT code projects the states on free atoms' orbitals, made orthogonal by Löwdin's method, and our own script averages over energy, so counts and shares are approximate.", "A shell's centre is the mean energy of the middle 80% of its filled states, over all its element's atoms, and its marks are the means around their 10% and 90% points. Its count includes its share of the bonds, so a formally empty shell has one too.", "Energies are from the Fermi level, and states are counted down to −17 eV. A shell may have gaps between its marks, so its centre is a mean and needn't be a level. Weight in a distant band can pull a mark far out, and the centre too.", "Densities of states are of both spins, and are converged to about 5%, except beside narrow peaks and in dips. Those at the Fermi level are averaged over about 0.1 eV, so beside a steep edge they take in its tail.", "The rest of the states lies in shells that aren't named, such as most elements' outer s, or in no orbital, as between the atoms. Most metals' empty p shells aren't projected on, so their neighbours' counts and shares take in part of that weight.", "The d shell of Y is wide enough to take in part of the neighbours' states, so its weight in the filled states and at the Fermi level can be too high.", "These states are calculated without spin–orbit coupling, which would split Bi 6p and Se 4p."], "structure": {"cell": {"a": 7.327, "b": 4.218, "c": 7.382, "beta": 109.26}, "sites": [["Y", "2m", 0.2335, 0, 0.725], ["Y", "2n", 0.2472, 0.5, 0.2704], ["Bi", "1a", 0, 0, 0], ["Bi", "1e", 0.5, 0.5, 0], ["P", "1f", 0, 0.5, 0.5], ["Se", "1g", 0.5, 0, 0.5]], "relaxed_in": "r²SCAN+rVV10", "starting_structure": "a calculated one from the Alexandria database"}, "values": {"filled_shells": {"Y 4d": {"electrons_per_atom": 2.0, "centre_eV": null, "lower_mark_eV": null, "upper_mark_eV": -0.8}, "Bi 6s": {"electrons_per_atom": 1.6, "centre_eV": -11.16, "lower_mark_eV": -11.6, "upper_mark_eV": -10.4}, "Bi 6p": {"electrons_per_atom": 3.8, "centre_eV": -2.55, "lower_mark_eV": -4.1, "upper_mark_eV": -1.3}, "P 3p": {"electrons_per_atom": 4.0, "centre_eV": -3.32, "lower_mark_eV": -4.3, "upper_mark_eV": -2.2}, "Se 4p": {"electrons_per_atom": 4.7, "centre_eV": -4.92, "lower_mark_eV": -5.5, "upper_mark_eV": -3.4}}, "states_at_the_fermi_level_per_eV_per_atom": 0.27, "mean_states_per_eV_per_atom_in_ranges_from_the_fermi_level": {"−1.5 to 0 eV": 0.23, "−0.3 to 0 eV": 0.23, "0 to 0.3 eV": 0.38, "0 to 1.5 eV": 0.45}, "shares_at_the_fermi_level_percent": {"Y 4d": 79, "Bi 6p": 10, "P 3p": 3, "Se 4p": 2, "the rest": 6}, "states_at_the_fermi_level_per_eV_per_atom_of_its_element": {"Y 4d": 0.43, "Bi 6s": 0.002, "Bi 6p": 0.11, "P 3p": 0.057, "Se 4p": 0.046}}, "ground_state": {"method": "r²SCAN+rVV10", "program": "our DFT code", "energy_above_hull_meV_per_atom": 67, "magnetic_order": "none"}, "notes_on_the_results": {"notes": ["Part of Y 4d lies far down, among the s bands, which pull its lower mark down to −8.9 eV, and can pull its centre too, which comes out at −3.21 eV, so neither is given as a value.", "Within 1.5 eV of the Fermi level the density of states, per eV and atom and averaged over about 0.1 eV, is highest (0.63) at the upper end of that range. Within 1.5 eV of the Fermi level it is lowest (0.12) at −0.65 eV."]}, "run_times": {"this_property": ["Our DFT code, r²SCAN+rVV10 single point with density of states (8 atoms, 225 k-points, 1,600-point k-mesh for the density of states): 45 s on 16 vCPUs (AMD EPYC)."]}}